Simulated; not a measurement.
{"formula": "C6H6CoNO3P", "space_group": "P-1", "property": "one free layer's structure and bands, and the energy to peel it off the crystal", "method": {"name": "r²SCAN+rVV10, with HSE06 for the gap that is marked so", "program": "dft", "known_error": "Layers with moments or a Hubbard U are all but untested against measurement, and in our tests of r²SCAN+rVV10 on others its exfoliation energies lay within the wide scatter of measurements for three crystals and 35% under the one measurement for a fourth, the gaps of 11 monolayers were on average a fifth narrower than tunnelling spectra give on a substrate (which itself narrows them), and the ionisation energies of three dichalcogenides were within 0.15 eV of the usual values on a substrate, so that with the narrow gaps their affinities came out 0.4 to 0.6 eV too large, while wide-gap BN's ionisation energy was 1.5 eV too small. Those tests were all without HSE06."}, "notes": ["Here k is in the reciprocal vectors of the layer's cell.", "The layer's values leave out spin–orbit coupling.", "The free layer keeps the order of spins that it has within the crystal, and no other was tried.", "The shortest contact between the crystal's layers is H–H.", "The layer was relaxed with about 14 Å of vacuum between its images, keeping its symmetry, and wasn't tested for distortions or unstable vibrations. Its cell is converged to about 0.3% by its stress, with any steps made between relaxations in fixed cells.", "The space group and the ground state are the bulk crystal's, as are the sizes of the errors in the later notes, though their warnings about the method hold for the layer too.", "The remaining notes are on the crystal's structure and ground state.", "Without a U, the gap in r²SCAN+rVV10 of a compound with moments on an open d shell can be several times too narrow.", "r²SCAN+rVV10 can choose the wrong magnetic order, or give one to a crystal that really has none."], "caution": "Some of these results are doubtful; see the notes after them.", "values": {"exfoliation_energy_meV_per_Å2": 18.2, "exfoliation_energy_meV_per_atom": 21, "layer_band_gap_eV": 1.87, "layer_gap_is_direct": null, "layer_least_direct_gap_eV": 1.93, "layer_least_direct_gap_at": "k = (0, 0.5)", "layer_band_gap_hse06_eV": 3.82, "layer_ionisation_energy_eV": 4.19, "layer_electron_affinity_eV": 2.32, "layer_magnetic_order": "antiferromagnetic", "layer_thickness_between_outermost_nuclei_Å": 8.52, "layer_strain_when_freed_percent": {"least": -3.0, "greatest": 0.6}, "layer_spacing_in_the_crystal_Å": 8.31, "shortest_contact_between_layers_Å": 2.16}, "structure": {"free_layer": {"layer_group_in_its_standard_setting": "p-1", "cell": {"a": 4.966, "b": 8.335, "gamma": 93.66}, "columns": ["element", "x", "y", "height_Å", "moment_within_its_sphere_μB"], "atoms": [["N", 0.9046, 0.7958, -1.919, -0.03], ["N", 0.0954, 0.2042, 1.919, 0.03], ["H", 0.8741, 0.0828, -4.258, 0.0], ["H", 0.2493, 0.2849, -4.033, 0.0], ["H", 0.6491, 0.8223, -3.512, 0.0], ["H", 0.5272, 0.2419, -2.999, 0.0], ["H", 0.4263, 0.0476, -0.99, 0.0], ["H", 0.1797, 0.7885, -0.37, 0.0], ["H", 0.8203, 0.2114, 0.37, 0.0], ["H", 0.5737, 0.9524, 0.99, 0.0], ["H", 0.4728, 0.7581, 2.999, 0.0], ["H", 0.3509, 0.1777, 3.512, 0.0], ["H", 0.7507, 0.7151, 4.033, 0.0], ["H", 0.1259, 0.9172, 4.258, 0.0], ["Co", 0.7165, 0.5893, -1.311, -2.45], ["Co", 0.2835, 0.4107, 1.311, 2.45], ["C", 0.9487, 0.0216, -3.39, 0.0], ["C", 0.3076, 0.2459, -3.039, 0.0], ["C", 0.8226, 0.8769, -2.986, 0.0], ["C", 0.1706, 0.0876, -2.678, 0.0], ["C", 0.2556, 0.0009, -1.576, 0.0], ["C", 0.1189, 0.8577, -1.227, 0.0], ["C", 0.8811, 0.1423, 1.227, 0.0], ["C", 0.7444, 0.9991, 1.576, 0.0], ["C", 0.8294, 0.9124, 2.678, 0.0], ["C", 0.1774, 0.1231, 2.986, 0.0], ["C", 0.6924, 0.7541, 3.039, 0.0], ["C", 0.0513, 0.9784, 3.39, 0.0], ["P", 0.234, 0.4037, -1.856, 0.0], ["P", 0.766, 0.5963, 1.856, 0.0], ["O", 0.3831, 0.5592, -2.346, -0.05], ["O", 0.9282, 0.4116, -1.81, -0.05], ["O", 0.3532, 0.351, -0.524, 0.03], ["O", 0.6468, 0.649, 0.524, -0.03], ["O", 0.0718, 0.5885, 1.81, 0.05], ["O", 0.6169, 0.4408, 2.346, 0.05]], "relaxed_in": "r²SCAN+rVV10"}, "bulk_crystal": {"cell": {"a": 5.015, "b": 8.492, "c": 8.586, "alpha": 75.67, "beta": 86.26, "gamma": 84.32}, "sites": [["N", "2i", 0.1079, 0.3551, 0.2767], ["H", "2i", 0.2056, 0.6949, 0.5545], ["H", "2i", 0.194, 0.0951, 0.9861], ["H", "2i", 0.2023, 0.712, 0.0118], ["H", "2i", 0.4048, 0.4255, 0.1051], ["H", "2i", 0.4315, 0.4133, 0.6301], ["H", "2i", 0.4844, 0.1605, 0.868], ["Co", "2i", 0.2848, 0.1287, 0.3442], ["C", "2i", 0.1217, 0.6006, 0.6493], ["C", "2i", 0.1074, 0.6268, 0.1105], ["C", "2i", 0.1339, 0.3269, 0.8161], ["C", "2i", 0.2197, 0.468, 0.1599], ["C", "2i", 0.2463, 0.4446, 0.692], ["C", "2i", 0.2668, 0.1584, 0.8664], ["P", "2i", 0.2188, 0.037, 0.725], ["O", "2i", 0.0823, 0.9743, 0.2799], ["O", "2i", 0.3438, 0.1283, 0.5647], ["O", "2i", 0.3759, 0.8701, 0.7839]], "relaxed_in": "r²SCAN+rVV10", "starting_structure": "a measured one from the Crystallography Open Database"}}, "ground_state": {"method": "r²SCAN+rVV10", "program": "dft", "energy_above_hull_meV_per_atom": 157, "magnetic_order": "antiferromagnetic"}, "notes_on_the_results": {"notes": ["The layer's gap comes out indirect, with its valence top at k = (0.5, 0) and its conduction bottom at k = (0, 0.5), but by under 0.1 eV, too little for the method to settle.", "In HSE06, by the DFT code, at the same positions and without spin–orbit coupling, the layer's gap is 3.82 eV. The crystal's gap in HSE06 is 4.00 eV."]}, "run_times": {"this_property": ["r²SCAN+rVV10 single point, 15 runs (36 atoms, spin-polarised): from 22 s (15 k-points, cell with vacuum) to 41 s (60 k-points) on 16 vCPUs (AMD EPYC), summing to 8.3 min.", "r²SCAN+rVV10 relaxation in a fixed cell, 10 runs (36 atoms, spin-polarised): from 43 s (15 k-points, cell with vacuum, 7 steps) to 1.8 min (60 k-points, 11 steps) on 16 vCPUs (AMD EPYC), summing to 12 min.", "r²SCAN+rVV10 single point with band energies, 2 runs (36 atoms, 15 k-points, spin-polarised, cell with vacuum): 76 s (bands at 43 k-points) and 1.8 min (bands at 64 k-points) on 16 vCPUs (AMD EPYC).", "HSE06 single point with band energies (36 atoms, 6 k-points, bands at 2 k-points, spin-polarised, cell with vacuum): 73 s on 32 vCPUs (AMD EPYC).", "HSE06 single point with band energies (36 atoms, 24 k-points, bands at 1 k-point, spin-polarised): 2.0 min on 16 vCPUs (AMD EPYC).", "Together these used 7.4 vCPU-hours."]}}